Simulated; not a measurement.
{"formula": "FeGa3", "space_group": "P4_2/mnm", "property": "point defect", "of": {"defect": "Ga vacancy", "site": ["Ga", "4c", 0, 0.5, 0]}, "method": {"name": "DD-RSH-CAM supercell at one k-point, with the atoms held where r²SCAN left them after a search in PBEsol, and corrected for its size", "program": "VASP 6.6.1, with our DFT code for the band gap and the permittivities, and pydefect 0.10.1 for the correction", "known_error": "This sort of defect wasn't checked systematically, but donors' levels deeper than 0.1 eV were 0.4 eV from measured ones on average, and anion vacancies' 0.2 eV."}, "notes": ["VASP then ran DD-RSH-CAM on four of the defect's structures and on the perfect cell, with the atoms held. Those are the states that were stable in r²SCAN or might become so, and the hybrid hasn't tested any other charge. The valence-band top is the perfect cell's highest level, moved by r²SCAN's step from its k-point to the true top, and the gap of 0.8 eV is DD-RSH-CAM's by our DFT code. DD-RSH-CAM's share of exact exchange falls from 100% at short range to 4% at long range, which is the inverse of the crystal's electronic permittivity, and is half way between at 0.4 Å. Where a band edge is made of d levels whose shell isn't full, DD-RSH-CAM's gap can be far too wide: by 1 to 3 eV in the monoxides from MnO to NiO (Liu et al., 2020, J. Phys.: Condens. Matter 32, 015502). In our tests it is 0.7 eV too wide in TiO₂, whose shell is empty, and in LiCoO₂, whose cobalt has no moment, it is 6.5 eV where HSE06 gives 4.2.", "The remaining notes are on the crystal's structure and ground state.", "In an intermetallic compound, boride, carbide or silicide of a transition metal, the gap in r²SCAN can be too wide as well as too narrow."], "caution": "Some of these results are doubtful; see the notes after them.", "values": {"stable_charges": null, "transition_levels": null}, "structure": {"cell": {"a": 6.185, "c": 6.495}, "sites": [["Fe", "4f", 0.157, 0.157, 0], ["Ga", "4c", 0, 0.5, 0], ["Ga", "8j", 0.3447, 0.3447, 0.2637]], "relaxed_in": "r²SCAN", "starting_structure": "a measured one from the Crystallography Open Database"}, "ground_state": {"method": "r²SCAN", "program": "our DFT code", "energy_above_hull_meV_per_atom": 0, "magnetic_order": "none"}, "notes_on_the_results": {"notes": ["Charges from +3 to −1 were calculated, in a supercell of 64 atoms whose images lie 10.9 Å apart. There, at one mean-value k-point, away from Γ, VASP relaxed 17 defect structures with PBEsol, and then, with r²SCAN, the best at each charge that the defect held. A relaxation stops, often at its first step in the second functional, once it is predicted to gain under 4 meV more in the first or 8 meV in the second, and that gain is counted. One that runs out of steps may have up to 50 meV left. The size correction (after Kumagai and Oba) uses a static permittivity of 37 to 44 by axis. Of two sites it is on the one that is lowest at a charge of +1, by 0.34 eV in PBEsol. Its other charges were started only there, and on another site its levels may differ.", "Its levels in DD-RSH-CAM aren't settled, since not every run finished soundly.", "Counting from the valence-band top, the study from r²SCAN's energies, in HSE06's gap of 1.0 eV, has (+3/+2) at 0.38 eV; (+2/0) unsettled at 0.51 eV. That puts (+3/+2) 0.59 eV below HSE06's conduction-band bottom. Not all of that study's levels are settled.", "These further numbers aren't settled. A state at a charge of +2 isn't counted, since some of the charge is in a band. DD-RSH-CAM has only that state, and so no level."]}, "run_times": {"this_property": ["Our DFT code, r²SCAN DFPT permittivity and Born charges with their ground state (16 atoms, 5×5×5 k-mesh, 5×5×5 k-mesh for the density and further k-points of its own for the field's response): 27 s on 16 vCPUs (AMD EPYC).", "Our DFT code, RPA@r²SCAN dielectric matrix at one q-point with its ground state (16 atoms, 2 k-points, 1,037 empty bands, 150 eV screening cutoff): 25 s on 16 vCPUs (AMD EPYC).", "Our DFT code, DD-RSH-CAM single point (16 atoms, 54 k-points): 99 s on 16 vCPUs (AMD EPYC).", "Our DFT code, DD-RSH-CAM's screened stand-in single point with band energies (16 atoms, 54 k-points, bands at 3 k-points): 2.0 min on 16 vCPUs (AMD EPYC).", "Our DFT code, r²SCAN single point (16 atoms, 36 k-points): 9 s on 4 vCPUs (AMD EPYC).", "Our DFT code, HSE06 single point with band energies (16 atoms, 54 k-points, bands at 3 k-points): 88 s on 16 vCPUs (AMD EPYC).", "Our DFT code, r²SCAN single point with band energies (16 atoms, 5×5×5 k-mesh, bands at 4 k-points): 9 s on 4 vCPUs (AMD EPYC).", "Our DFT code, r²SCAN DFPT Γ-point phonons, permittivity and Born charges with their ground state (16 atoms, 5×5×5 k-mesh, 5×5×5 k-mesh for the density and further k-points of its own for the field's response): 75 s on 16 vCPUs (AMD EPYC).", "pydefect, finite-size charge corrections, 19 runs: 2 to 3 s each on 4 vCPUs, summing to 39 s.", "Its runs, timed or not, include those on the perfect crystal, and the semilocal search for the defect's structures."]}}